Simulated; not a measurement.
{"formula": "Sc2O2Se", "space_group": "P-3m1", "property": "band gap", "method": {"name": "HSE06, without phonons or spin–orbit coupling, but for the values that name the coupling", "program": "dft", "known_error": "In our tests on 150 semiconductors to which it gave 1 to 4 eV, HSE06 missed the measured gap by 0.3 eV on average, and was up to about 1 eV too narrow in ionic ones."}, "notes": ["The change that spin–orbit coupling makes to the gap is from HSE06 made self-consistent with it.", "In our tests on 16 gaps under 4 eV, HSE06 with the coupling was 0.2 eV narrower than measured on average, and it can be 1 eV narrower in an ionic crystal."], "caution": "The crystal's structure or ground state is in some doubt; see the notes after the results.", "structure": {"cell": {"a": 3.58, "c": 6.451}, "sites": [["Sc", "2d", "1/3", "2/3", 0.296], ["O", "2d", "1/3", "2/3", 0.6256], ["Se", "1a", 0, 0, 0]], "relaxed_in": "r²SCAN", "starting_structure": "a calculated one from the Alexandria database"}, "values": {"band_gap_eV": 2.1, "gap_type": "indirect", "valence_top_at": "A", "conduction_bottom_at": "K", "least_direct_gap_eV": 2.92, "least_direct_gap_at": "Γ", "band_gap_with_spin_orbit_eV": 1.95, "least_direct_gap_with_spin_orbit_eV": 2.78}, "ground_state": {"method": "r²SCAN", "program": "dft", "energy_above_hull_meV_per_atom": 11, "band_gap_eV": 1.42, "magnetic_order": "none"}, "notes_on_the_results": {"notes": ["The remaining notes are on the crystal's structure and ground state.", "Another structure of this formula, one built by analogy with a form of Sc₂O₂S, in space group P6_3/mmc, lies 11 meV per atom below the crystal."]}, "run_times": {"this_property": ["HSE06 single point with band energies (5 atoms, 243 k-points, bands at 2 k-points): 13 s on 16 vCPUs (AMD EPYC).", "r²SCAN+SOC single point with band energies (5 atoms, 108 k-points, with a search for the band edges over many further k-points): 5 s on 16 vCPUs (AMD EPYC).", "HSE06+SOC single point with band energies (5 atoms, 243 k-points, bands at 1 k-point): 58 s on 16 vCPUs (AMD EPYC).", "Together these used 20 vCPU-minutes."]}}